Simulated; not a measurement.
{"formula": "Ti2Pt2AlSb", "space_group": "I-42d", "property": "elastic stiffness", "method": {"name": "r²SCAN, from the stresses under strains of about 1% with the atoms relaxed, at 0 K", "program": "dft", "known_error": "In our tests of r²SCAN on semiconductors and insulators without moments, the bulk modulus was typically 6% from the measured one (167 crystals), and the shear modulus 4%, mostly too high (57)."}, "notes": ["The constants are the independent ones, in Voigt's notation, with x along a and y in the plane of a and b.", "The first three moduli are a polycrystal's, as Hill's means of Reuss's and Voigt's bounds, and they give the sound speeds and the Debye temperature. The hydrostatic bulk modulus is a single crystal's, in the limit of zero pressure. The minimum conductivity is Cahill's estimate of what vibrations alone would carry in the same solid fully disordered, at high temperature, and isn't the crystal's.", "An elastically stable crystal can still have unstable vibrations.", "The values leave out spin–orbit coupling.", "The remaining notes are on the crystal's structure and ground state.", "In an intermetallic compound, boride, carbide or silicide of a transition metal, the gap in r²SCAN can be too wide as well as too narrow.", "With spin–orbit coupling a gap in r²SCAN is usually too narrow, so it needn't be nearer the real one than the gap without."], "structure": {"cell": {"a": 6.091, "c": 12.174}, "sites": [["Ti", "8c", 0, 0, 0.2446], ["Pt", "8d", 0.2363, 0.25, 0.125], ["Al", "4a", 0, 0, 0], ["Sb", "4b", 0, 0, 0.5]], "relaxed_in": "r²SCAN", "starting_structure": "a calculated one from the Open Quantum Materials Database"}, "values": {"bulk_modulus_GPa": 151, "shear_modulus_GPa": 65.9, "young_modulus_GPa": 172, "poisson_ratio": 0.31, "elastically_stable": true, "elastic_constants_GPa": {"C11": 221, "C12": 118, "C13": 115, "C33": 217, "C44": 78.0, "C66": 76.6}, "density_g_per_cm3": 9.33, "hydrostatic_bulk_modulus_GPa": 151, "bulk_modulus_bounds_GPa": [151, 151], "shear_modulus_bounds_GPa": [64.5, 67.2], "universal_anisotropy_index": 0.2, "bulk_over_shear_modulus": 2.29, "young_moduli_along_x_y_z_GPa": [139, 139, 139], "linear_compressibilities_along_x_y_z_per_TPa": [2.16, 2.16, 2.32], "longitudinal_sound_speed_km_per_s": 5.05, "transverse_sound_speed_km_per_s": 2.66, "mean_sound_speed_km_per_s": 2.97, "debye_temperature_K": 332, "minimum_lattice_thermal_conductivity_W_per_m_K": 0.82}, "ground_state": {"method": "r²SCAN", "program": "dft", "energy_above_hull_meV_per_atom": 0, "magnetic_order": "none"}, "run_times": {"this_property": ["r²SCAN relaxation in a fixed cell for the elastic constants, 5 runs (12 atoms, 245 k-points): from 11 s (1 step) to 42 s (4 steps) on 16 vCPUs (AMD EPYC), summing to 2.5 min."]}}